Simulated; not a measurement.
{"film": "amorphous In–Zn oxide (In:Zn = 1:2)", "defect": "an oxygen vacancy", "method": "Plane-wave PAW DFT in VASP 6.6.1, with the potentials In_d, Ga_d_GW, Zn, O and H, at 450 eV, in a periodic amorphous cell of about 72 metal atoms, made self-consistent at the one k-point (¼, ¼, ¼). Each run begins with a rough one in PBEsol, which in a charged cell gives a BRMIX warning, as it starts from neutral atoms. Every run is a single point at a structure that r²SCAN relaxed in our DFT code, in a cell that a learned potential had quenched. A defect's structure is a minimum from a search about one site. It needn't be the lowest there, nor its charge the stable one. The cell has one defect for about 100 O, and a uniform background cancels any charge. Its O are matched to the perfect film's by the least movement, which also names any vacant site, and a distance from the defect is from the nearest of that site and its H. r²SCAN and LAK are meta-GGAs, and HSE06 is a screened hybrid. A quadrupole coupling, as NMR sees it, is C_Q = eQV_zz/h, where V_zz is the largest principal value in size of the electric field gradient at the nucleus, with the atoms at rest and no spin. η is that tensor's asymmetry, from 0 to 1, and near 1 the sign of C_Q means little. Q is 2.85783 for ²H, −25.58 for ¹⁷O, 772 for ¹¹⁵In, 107 for ⁷¹Ga and 122 for ⁶⁷Zn, in mb (Pyykkö, Mol. Phys. 116, 1328, 2018), the last good to 8%. The cores are frozen, so their polarisation is left out. The atoms described are any H, any hydroxyl's O, the nearest metal to any H on metal and, where electrons are trapped, the nearby metal or pair of metals whose spheres gain most s electrons in r²SCAN. Beside an H, those must also match the metals that hold the electrons in our DFT code. If that leaves no O or no metal, the most changed one is added, which is that within 4 Å whose 1s level the defect moves most, up or down. In, Ga and Zn count as bonded to O within 2.65, 2.35 and 2.5 Å, and to H within 2.45, 2.2 and 2.25, and H to O within 1.3.", "film's_making": "The film is modelled by 7 cubic, periodic and stoichiometric cells of 156 atoms, with no surface and no hydrogen of their own. A learned potential cooled each from a melt, at 10 K/ps from 1,900 to 700 K, at no pressure. 1 more of this film's cells was dropped for beginning to crystallise. r²SCAN relaxed the cells to zero pressure, though a cube keeps a shear stress of about 1 GPa, and aged them: it put a vacancy (neutral, and +2) or a proton at each O, or a hydride beside each metal atom, relaxed, undid that and relaxed again, and kept any form that was over 0.04 eV lower with no O–O or metal–metal bond. A wider search can still find lower ones. A sputtered or ALD film isn't made so, and its structure may differ.", "known_errors": "Against PySCF's r²SCAN with all electrons in 11 small molecules, the gradients at In, Ga and Zn were on average 10 to 12% too small with the usual potentials, and 2 to 4% with semicore ones, which free the next s and p shells. With either they were about 4% too small at O, and 3% too large at H. In four cells of amorphous InGaZnO₄, semicore potentials raised In's by 10%, Ga's by 9% and Zn's by 4%. No value here is corrected for that. In five defects' cells with the usual potentials, a cutoff of 600 eV or four k-points moved an element's in r²SCAN by under 1% on average. No larger cell was tried, and no second code has repeated a film.", "lab_check": "Against seven measured couplings of Zn, Ga and O in crystalline oxides and hydroxides, r²SCAN's median miss was 20%, which misses our bar of 15%, LAK's 20% and HSE06's 18%. r²SCAN's were 20 to 26% too small at three Ga, 43% at the one Zn, and up to 17% too large at three O. With semicore potentials, which we tried afterwards, its median miss was 18%. We found none at In or H, or in a film.", "series": "Quadrupole couplings: oxygen vacancies in amorphous In–Zn oxide (In:Zn = 1:2)", "cell": {"name": "cell 3, site 136", "atoms_with_no_defect": "In24 Zn48 O84", "side_Å": 12.44, "film's_density_g/cm³": 6.17}, "charge": "+2", "metals_about_the_vacant_site_in_the_perfect_film": "In2Zn2", "atoms_within_4_Å_of_the_defect_or_described_below,_by_their_numbers_in_this_cell,_xyz_in_Å": "the vacant site: 0.00 0.00 0.00; O 93: 1.51 -0.88 1.33; In 16: 0.90 1.22 1.60; Zn 36: -0.09 0.64 -2.14; In 20: 0.45 -2.27 0.25; O 123: 0.78 2.37 -0.32; O 151: -1.25 1.65 1.80; O 82: -1.61 1.62 -1.54; Zn 67: -2.42 1.34 0.30; O 140: -1.56 -2.47 -0.33; O 103: -0.28 -1.13 -2.96; O 149: 1.79 0.74 -2.53; Zn 58: 2.59 1.93 -1.06; Zn 27: -3.10 -1.25 -0.67; O 81: -3.26 -0.25 1.00; O 95: 2.97 1.58 0.88; Zn 38: -0.68 3.35 -1.23; O 111: 1.02 -3.15 -1.52; Zn 46: 1.76 -1.49 -3.02; O 74: 3.48 -1.13 -1.08; O 83: 0.80 0.58 3.70; In 23: 3.85 -0.37 0.82", "nuclei": [{"nucleus": "¹⁷O of atom 93", "is": "the most changed O within 4 Å", "neighbours_(and_how_many_O_each_metal_has)": "In at 2.05 Å (4 O), In at 2.20 Å (6 O), In at 2.45 Å (6 O), In at 2.49 Å (6 O)", "from_the_defect_Å": 2.19, "in_the_perfect_film": "In at 2.13 Å (6 O), In at 2.17 Å (5 O), In at 2.27 Å (6 O), In at 2.27 Å (6 O)", "moved_from_there_Å": 0.48, "in_the_perfect_film_in_r²SCAN": {"C_Q_MHz": 1.8, "η": 0.21}, "C_Q_MHz": {"r²SCAN": 4.74, "LAK": 4.46, "HSE06": 4.97}, "η": {"r²SCAN": 0.46, "LAK": 0.48, "HSE06": 0.46}}, {"nucleus": "⁶⁷Zn of atom 36", "is": "the most changed metal within 4 Å", "neighbours": "O at 1.90, 1.92 and 1.96 Å; nearest metal Zn at 2.91 Å", "from_the_defect_Å": 2.24, "in_the_perfect_film": "O at 1.97, 1.99, 1.99 and 2.00 Å; nearest metal Zn at 2.86 Å", "moved_from_there_Å": 0.28, "in_the_perfect_film_in_r²SCAN": {"C_Q_MHz": -15.6, "η": 0.73}, "C_Q_MHz": {"r²SCAN": 49.6, "LAK": 50.6, "HSE06": 50.2}, "η": {"r²SCAN": 0.43, "LAK": 0.43, "HSE06": 0.48}}], "other_atoms_within_4_Å": {"columns": "the atom (and its neighbours), its distance from the defect in Å, C_Q in MHz in the perfect film in r²SCAN, the same here in r²SCAN, LAK and HSE06, and η here in r²SCAN", "rows": ["In 16 (6 O) 2.20 101 168 165 177 0.21", "In 20 (4 O, was 5 O) 2.33 273 -260 -255 -278 0.71", "O 123 (In2Zn2) 2.52 -1.43 -2.50 -2.49 -2.60 0.16", "O 151 (InZn3) 2.74 -1.70 1.89 1.84 1.95 0.96", "O 82 (InZn3) 2.75 -1.14 -2.16 -2.10 -2.24 0.94", "Zn 67 (4 O) 2.78 23.9 25.8 26.2 26.1 0.26", "O 140 (In2Zn2) 2.94 2.67 -3.29 -3.08 -3.49 0.83", "O 103 (InZn3) 3.18 -2.35 -2.27 2.09 -2.46 0.96", "O 149 (InZn4) 3.18 1.30 -1.76 -1.69 -1.78 0.66", "Zn 58 (5 O, was 4 O) 3.40 24.8 31.4 32.2 31.6 0.52", "Zn 27 (4 O) 3.41 11.6 11.9 12.1 12.1 0.55", "O 81 (Zn4) 3.42 -3.37 -3.32 -3.16 -3.43 0.77", "O 95 (In2Zn2) 3.48 2.11 1.76 1.74 1.78 0.68", "Zn 38 (4 O) 3.63 17.6 15.2 15.6 15.4 0.59", "O 111 (In2Zn2) 3.64 2.47 2.18 2.10 2.28 0.70", "Zn 46 (5 O) 3.80 25.1 25.8 26.4 25.9 0.57", "O 74 (InZn2) 3.81 4.45 4.45 4.16 4.62 0.10", "O 83 (In2Zn2) 3.83 1.79 1.59 1.53 1.66 0.70", "In 23 (6 O) 3.95 216 339 337 357 0.22"]}, "run_times": ["r²SCAN ground state, with core levels and field gradients, in VASP, 2 runs (155 to 156 atoms): 588 to 632 s each on 16 vCPUs (AMD EPYC).", "LAK ground state, with core levels and field gradients, in VASP (155 atoms): 827 s on 16 vCPUs (AMD EPYC).", "HSE06 ground state, with core levels and field gradients, in VASP (155 atoms): 2,486 s on 16 vCPUs (AMD EPYC)."]}